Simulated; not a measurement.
{"fragment": "CHCHCHC", "formula": "C4H3", "face": "tetragonal WSi₂(112)", "about": "Part of a network of reactions for the thermal atomic layer deposition of WSi2 on itself. The slab was cut from the crystal at rev-vdW-DF2's lattice (a = 3.226, c = 7.858 Å), and is 8.4 Å thick, with its lowest 57% of atoms held and Si outermost. In rev-vdW-DF2 it had the lowest surface energy of 19 endings of 9 low-index faces that aren't polar, each in its smallest cell, at chemical potentials midway between those of the film's equilibria with its two neighbouring solids. In rev-vdW-DF2's tests of this slab with Cl, CO and an adatom, a finer k-mesh than the energies' moved an energy of adsorption by up to 0.005 eV (0.3%), a wider cell (where the site was the same) by 0.04 eV (2.4%), and more held layers by 0.09 eV (5.5%), where the percentages are of those energies' mean size. Its outer atoms shift off their symmetric places, in patterns that lie within 0.02 eV a cell of one another. The film is taken to be this form of the crystal, though it may grow in another, or be amorphous.", "method": "Plane-wave PAW DFT. rev-vdW-DF2 made the structures and vibrations, from starts that learned potentials proposed, and r²SCAN+rVV10, optB88-vdW and RPBE are single points on those structures. optB88-vdW is close kin to rev-vdW-DF2, so their agreement shows little, and RPBE has no dispersion, so it binds large fragments too weakly. A star marks what is adsorbed. Each fragment is alone in its cell on a clean face, where a film that grows is crowded and rough. Energies are electronic, with no zero-point energy unless they say so. The slab is W24Si60, with its lowest 48 atoms held, in a cell of 1.24 nm² by 25 Å, with a dipole correction. Its k-mesh is 2×2 shifted for structures and 3×3 for energies, which are extrapolated from a Gaussian smearing of 0.2 eV. Each energy had a search for lower electronic states. rev-vdW-DF2's also tested for a magnet, and the other methods have spin only where it found one. Free molecules and solids were relaxed in rev-vdW-DF2 too, in cells and meshes of their own, and each method has one cutoff for them and the slab. Atoms count as bonded within 1.22 times the sum of their covalent radii plus 0.1 Å, and hollows of different stacking aren't told apart. Wavenumbers are with the slab held still, so by the reduced mass the stretch of a bond to one of its atoms is too low, by up to about half where that atom is much the lighter.", "search": "The learned potential PET-MAD relaxed 112 starts, which were made by docking it at random sites. It then tried 64 changes to the lowest. Another learned potential relaxed 144 more starts. DFT relaxed 5 of the proposed structures.", "known_errors": ["Against 9 binding energies of H, O and small molecules on Ru, Rh and Ir, derived from measurements, the mean absolute error was 0.33 eV (29% of the mean size) in rev-vdW-DF2, 0.49 (43%) in r²SCAN+rVV10, 0.33 (29%) in optB88-vdW and 0.29 (25%) in RPBE. In rev-vdW-DF2, all of them were too strong. RPBE's error is mostly that of NH₃ and two alkanes, which it binds too weakly or not at all. In rev-vdW-DF2, 7 differences between them of over 0.2 eV (0.61 on average) were 25% off, and 100% had the right sign. So rev-vdW-DF2 missed our pass mark (0.2 eV and 25%, with differences under 50% off and 85% right in sign). Trends between faces are barely tested. No measured case had a halogen, a precursor or a large ligand, or was on Mo or a compound.", "A random 75 early fragments were searched again, about three times as hard and from another seed. In rev-vdW-DF2 that found a state over 0.1 eV lower (3% of a mean formation energy) in 6 of them, by at most 0.8 eV. The larger ones among them had had about 50 to 65 starts on PET-MAD, where later ones have 112."], "first_starts_that_became_something_else_on_PET-MAD": {"CHCHCCH*": 6, "cyclo[CCHCHCH]*": 2, "cyclo[CCH(CH)CH]*": 1, "CHCHCC* + H*": 1}, "formation_energy_eV": {"reaction": "4 CH4(g) → CHCHCHC* + 6.5 H2(g)", "rev-vdW-DF2": 4.29, "r²SCAN+rVV10": 4.77, "optB88-vdW": 4.25, "RPBE": 5.51, "range": "1.26 eV, 27% of their mean size (0.52 eV without RPBE)", "signs": "agree"}, "in_rev-vdW-DF2": {"bonded": "C to 2 Si and 1 W; C to 1 W; C to 1 Si", "bonds_to_the_slab_Å": {"C1–Si(s)": [1.87, 1.87], "C1–W(s)": [2.29], "C2–W(s)": [2.43], "C6–Si(s)": [1.87]}, "own_bonds_Å": {"C1–C2": 1.42, "C2–H3": 1.1, "C2–C4": 1.49, "C4–H5": 1.1, "C4–C6": 1.35, "C6–H7": 1.09}, "bader_charge_e": -2.34, "bader_charges_e": {"C1": -1.55, "C2": -0.16, "H3": 0.03, "C4": -0.04, "H5": 0.04, "C6": -0.71, "H7": 0.04}, "work_function_eV": {"clean": 4.63, "with_it": 4.33}, "d_band_centre_of_the_bonded_atoms_when_clean_eV": -0.31, "largest_move_of_a_slab_atom_Å": 0.7, "poses_and_their_eV_above_it_on_the_structures_mesh": [["C to 2 Si and 1 W; C to 1 W; C to 1 Si", 0.0], ["C to 2 Si and 1 W; C to 1 Si", 0.11], ["C to 2 Si and 1 W; C to 1 Si and 1 W", 0.14], ["C to 2 Si and 1 W; C to 2 Si", 0.19]], "structure_Å": "C1 0.00 0.00 0.57; C2 -1.05 -0.77 1.14; H3 -0.85 -1.85 1.19; C4 -2.08 -0.40 2.15; H5 -1.78 0.12 3.07; C6 -3.31 -0.89 1.92; H7 -4.13 -0.86 2.65; W(s) -1.48 -0.15 -1.17; Si(s) 1.13 -1.02 -0.52; Si(s) 0.01 1.82 0.13; Si(s) -3.41 -1.38 0.12"}, "run_times": ["a search for a fragment's poses with the learned potential PET-MAD (91 atoms): 477 s on 16 vCPUs (AMD EPYC).", "relaxations with a learned potential, and not DFT (91 atoms): 23 s on one shared H100.", "rev-vdW-DF2 relaxation of a slab, 6 runs (84 to 91 atoms): 26 to 225 s each on 16 vCPUs (AMD EPYC, Intel Xeon).", "rev-vdW-DF2 single point on a slab, with a search for lower electronic states, 3 runs (84 to 91 atoms): 16 to 500 s each on 16 vCPUs (AMD EPYC, Intel Xeon).", "r²SCAN+rVV10 single point on a slab, with a search for lower electronic states, 2 runs (84 to 91 atoms): 82 to 113 s each on 16 vCPUs (AMD EPYC).", "optB88-vdW single point on a slab, with a search for lower electronic states, 2 runs (84 to 91 atoms): 29 to 140 s each on 16 vCPUs (AMD EPYC, Intel Xeon).", "RPBE single point on a slab, with a search for lower electronic states, 2 runs (84 to 91 atoms): 19 to 33 s each on 16 vCPUs (AMD EPYC).", "rev-vdW-DF2 force constants of an adsorbate by finite differences in the DFT code, 2 runs (91 atoms): 314 to 376 s each on 16 vCPUs (AMD EPYC, Intel Xeon)."]}